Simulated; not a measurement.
{"formula": "C12H11ClN4O", "space_group": "P-1", "property": "refractive index and optical absorption", "method": {"name": "r²SCAN+rVV10 by independent particles, moved to HSE06's gap, without excitons, local fields, phonons or spin–orbit coupling", "program": "dft", "known_error": "In our tests on three crystals of molecules or rare-gas atoms the refractive index was 6 to 9% too high, partly because their relaxed cells are denser than the measured ones."}, "notes": ["Local fields, which are strong in a molecule or a molecular ion, would lower the index most along its bonds, and can halve the birefringence, though they hardly changed a carbonate's.", "The onsets rest on HSE06's gap, which is too narrow in such crystals, and leave out excitons, which lower a real edge and so take back much of that error, or reverse it. In our two tests, that gap lay 0.3 and 0.4 eV above the measured edge of absorption.", "Coordinates of k are in the reciprocal axes of the conventional cell.", "The remaining notes are on the crystal's structure and ground state.", "In a crystal of molecules, the gap in r²SCAN+rVV10 was typically 35 to 45% narrower than by G₀W₀ in our tests."], "values": {"refractive_index_at_long_wavelengths": 1.82, "electronic_permittivity": 3.32, "refractive_index_at_589_nm": 1.88, "refractive_index_at_589_nm_by_polarisation": {"at 18° from b": 1.65, "at 19° from c": 1.84, "at 28° from a": 2.13}, "birefringence_at_long_wavelengths": 0.4, "birefringence_at_589_nm": 0.476, "abbe_number": 17, "onset_of_direct_absorption_at_1_per_μm_eV": 3.93, "onset_above_band_gap_eV": 0.09, "onset_of_direct_absorption_at_10_per_μm_eV": 4.09, "direct_absorption_at_589_nm_per_μm": 0, "efficiency_of_an_ideal_solar_cell_0.5_μm_thick_by_direct_absorption_percent": 0.1}, "structure": {"cell": {"a": 7.037, "b": 7.991, "c": 10.477, "alpha": 84.51, "beta": 82.93, "gamma": 78.88}, "sites": [["C", "2i", 0.0043, 0.1225, 0.1194], ["C", "2i", 0.0689, 0.2299, 0.018], ["C", "2i", 0.0641, 0.6646, 0.056], ["C", "2i", 0.1941, 0.8812, 0.8522], ["C", "2i", 0.2504, 0.3147, 0.4155], ["C", "2i", 0.262, 0.666, 0.0273], ["C", "2i", 0.263, 1.0008, 0.7437], ["C", "2i", 0.2712, 0.7898, 0.3759], ["C", "2i", 0.3266, 0.7743, 0.926], ["C", "2i", 0.3901, 0.3525, 0.591], ["C", "2i", 0.4364, 0.7562, 0.4482], ["C", "2i", 0.4388, 0.8276, 0.5696], ["H", "2i", 0.0258, 0.5633, 0.6075], ["H", "2i", 0.0136, 0.5817, 0.1356], ["H", "2i", 0.0861, 0.2967, 0.2732], ["H", "2i", 0.1078, 0.0367, 0.1754], ["H", "2i", 0.1631, 0.9557, 0.5673], ["H", "2i", 0.1578, 0.1202, 0.7388], ["H", "2i", 0.2236, 0.2299, -0.0053], ["H", "2i", 0.2896, 0.7239, 0.2862], ["H", "2i", 0.366, 0.5827, 0.0841], ["H", "2i", 0.4041, 0.0276, 0.7597], ["H", "2i", 0.4809, 0.776, 0.9027], ["O", "2i", 0.1154, 0.8844, 0.4068], ["N", "2i", 0.0934, 0.3576, 0.3519], ["N", "2i", 0.2364, 0.391, 0.5288], ["N", "2i", 0.2809, 0.9319, 0.6183], ["N", "2i", 0.4047, 0.2078, 0.3651], ["Cl", "2i", 0.3653, 0.4517, 0.7356]], "relaxed_in": "r²SCAN+rVV10", "starting_structure": "a measured one from the Crystallography Open Database"}, "ground_state": {"method": "r²SCAN+rVV10", "program": "dft", "energy_above_hull_meV_per_atom": 227, "magnetic_order": "none"}, "notes_on_the_results": {"notes": ["Every transition is moved up by 0.81 eV, which makes the least direct gap 3.93 eV, as in HSE06. The band gap in HSE06 is 3.84 eV, and without phonons nothing is absorbed between the two.", "The transition across r²SCAN+rVV10's least direct gap, at the zone-boundary point k = (0, 0, 0.5), is forbidden or nearly so: its Kane energy 2|p|²/m is under 0.01 eV. The first transition at that point whose mean Kane energy is 1 eV or more lies 0.52 eV higher.", "Some polarisation reaches 1 per μm at 3.93 eV, and at 4.42 eV all of them do, a spread of 0.49 eV. The first polarisation lies at 27° from a and the last at 45° from b, 86° apart.", "Up to 11 eV, the mean ε₂, smoothed by 0.1 eV, has peaks of 4.1 at 4.3 eV, 4.2 at 5.9 eV and 1.8 at 7.1 eV."]}, "run_times": {"this_property": ["HSE06 single point with band energies (58 atoms, 12 k-points, bands at 7 k-points): 42 s on 16 vCPUs (Intel Xeon).", "r²SCAN+rVV10 single point with independent-particle optics (58 atoms, 32 k-points, 8-point k-mesh for the optics, 231 bands, k·p interpolation between the k-points): 82 s on 16 vCPUs (Intel Xeon).", "r²SCAN+rVV10 single point with independent-particle optics (58 atoms, 32 k-points, 1 k-point for the optics, 81 empty bands): 52 s on 16 vCPUs (Intel Xeon).", "Together these used 47 vCPU-minutes."]}}